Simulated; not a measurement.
{"formula": "BiSbCl6", "space_group": "P1", "property": "refractive index and optical absorption", "method": {"name": "r²SCAN+rVV10 by independent particles, moved to HSE06's gap, without excitons, local fields, phonons or spin–orbit coupling", "program": "dft", "known_error": "In our tests on 54 crystals with direct gaps over 1.2 eV, it missed the refractive index measured below the gap by 3% on average, while Abbe numbers were about a quarter too high, and absorption near the edge was often only half the measured."}, "notes": ["Local fields would lower the index and the absorption most for light polarised perpendicular to its layers. In our tests on four layered semiconductors, that index less the one within the layers was 0.2 to 0.6 too high, so a large birefringence may be half the real one, and a small one many times too small or of the wrong sign. If p, d or f levels of Bi and Sb form a band edge, spin–orbit coupling mixes them, which can brighten a weak or forbidden transition, though not one that parity forbids, and can shrink the spread between polarisations.", "The onsets share the error of HSE06's gap. In our tests on 56 compounds of Tl, Pb or Bi, HSE06 without spin–orbit coupling missed the measured gap by 0.5 eV on average, and was usually too wide.", "Coordinates of k are in the reciprocal axes of the conventional cell.", "The remaining notes are on the crystal's structure and ground state.", "Without spin–orbit coupling, the gap in r²SCAN+rVV10 of a compound of Pb, Bi or Po can be far wider than the real one, as it is in PbTe and Bi₂Te₃.", "With spin–orbit coupling a gap in r²SCAN+rVV10 is usually too narrow, so it needn't be nearer the real one than the gap without."], "caution": "Some of these results are doubtful; see the notes after them.", "values": {"refractive_index_at_long_wavelengths": 2.06, "electronic_permittivity": 4.24, "refractive_index_at_589_nm": 2.15, "refractive_index_at_589_nm_by_polarisation": {"at 24° from b": 2.04, "at 31° from c": 2.17, "at 29° from a": 2.23}, "birefringence_at_long_wavelengths": 0.151, "birefringence_at_589_nm": 0.192, "abbe_number": 16, "onset_of_direct_absorption_at_1_per_μm_eV": 3.61, "onset_above_band_gap_eV": 0.17, "onset_of_direct_absorption_at_10_per_μm_eV": 4.03, "direct_absorption_at_589_nm_per_μm": 0, "efficiency_of_an_ideal_solar_cell_0.5_μm_thick_by_direct_absorption_percent": 0.8}, "structure": {"cell": {"a": 5.525, "b": 5.758, "c": 8.477, "alpha": 108.88, "beta": 96.62, "gamma": 106.8}, "sites": [["Bi", "1a", 0, 0, 0], ["Sb", "1a", 0.9864, 1.0505, 0.506], ["Cl", "1a", 0.1258, 0.3788, 0.8963], ["Cl", "1a", 0.193, 0.3447, 0.3041], ["Cl", "1a", 0.5461, 1.0242, 0.9839], ["Cl", "1a", 0.411, 0.0333, 0.5504], ["Cl", "1a", 0.8416, 0.6981, 0.623], ["Cl", "1a", 0.8132, 0.7033, 0.2236]], "relaxed_in": "r²SCAN+rVV10", "starting_structure": "a calculated one from the Open Quantum Materials Database"}, "ground_state": {"method": "r²SCAN+rVV10", "program": "dft", "energy_above_hull_meV_per_atom": 47, "magnetic_order": "none"}, "notes_on_the_results": {"notes": ["Every transition is moved up by 0.53 eV, which makes the least direct gap 3.59 eV, as in HSE06. The band gap in HSE06 is 3.44 eV, and without phonons nothing is absorbed between the two.", "The transition across r²SCAN+rVV10's least direct gap, at a point near k = (0.48, −0.3, 0.41), is weak: its Kane energy 2|p|²/m is 0.25 eV, as a mean over polarisations. The first transition at that point whose mean Kane energy is 1 eV or more lies 0.41 eV higher.", "Some polarisation reaches 1 per μm at 3.59 eV, and at 4.00 eV all of them do, a spread of 0.41 eV. The first polarisation lies at 15° from a and the last at 40° from c, 78° apart.", "Up to 11 eV, the mean ε₂, smoothed by 0.1 eV, has a peak of 7.1 at 5.9 eV.", "Spin–orbit coupling, which is left out, narrows the least direct gap by 0.80 eV, and may move the onsets by as much. A solar cell's efficiency could be far from this one.", "The remaining notes are on the crystal's structure and ground state.", "The crystal's relaxation moved far from the starting structure."]}, "run_times": {"this_property": ["HSE06 single point with band energies (8 atoms, 48 k-points, bands at 6 k-points): 33 s on 16 vCPUs (Intel Xeon).", "r²SCAN+rVV10 single point with independent-particle optics (8 atoms, 75 k-points, 79 bands, k·p interpolation between the k-points): 68 s on 4 vCPUs (Intel Xeon).", "r²SCAN+rVV10 single point with independent-particle optics (8 atoms, 75 k-points, 1 k-point for the optics, 19 empty bands): 45 s on 4 vCPUs (Intel Xeon).", "Together these used 16 vCPU-minutes."]}}